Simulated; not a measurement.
{"formula": "BiGa2Al(BO3)4", "space_group": "C2", "property": "piezoelectric response", "method": {"name": "r²SCAN, from the Berry phases and stresses of strained cells, the Born charges and the vibrations at Γ, at 0 K", "program": "dft", "known_error": "In our tests of r²SCAN on three crystals like wurtzite, d₃₃ was 2 to 20% from the measured one, and a soft crystal's coefficients, or those whose electrons' and atoms' parts largely cancel, can be much further off."}, "notes": ["The coefficients are the independent ones of one domain, in Voigt's notation, with x along a and y in the plane of a and b. e is for a held strain, and d for a free crystal. Both change sign in the inverted crystal.", "The values leave out spin–orbit coupling.", "The remaining notes are on the crystal's structure and ground state.", "With spin–orbit coupling a gap in r²SCAN is usually too narrow, so it needn't be nearer the real one than the gap without."], "values": {"largest_longitudinal_e_C_per_m2": 0.53, "largest_longitudinal_d_pC_per_N": 3.3, "largest_shear_d_pC_per_N": 7.7, "size_of_hydrostatic_d_pC_per_N": 0.1, "largest_longitudinal_g_mV_m_per_N": 30.2, "largest_thickness_coupling_k2_percent": 0.7, "largest_shear_thickness_coupling_k2_percent": 3.1, "largest_clamped_film_e31f_C_per_m2": 0.79, "largest_harvesting_figure_GPa": 5.8, "e_C_per_m2": {"e14": 0.21, "e16": -0.04, "e21": -0.42, "e22": 0.53, "e23": -0.02, "e25": 0.16, "e34": -0.45, "e36": 0.11}, "d_pC_per_N": {"d14": 3.4, "d16": -0.1, "d21": -4.0, "d22": 3.3, "d23": 0.7, "d25": 2.1, "d34": -7.2, "d36": 0.4}, "elastic_constants_GPa": {"C11": 258, "C12": 179, "C13": 144, "C22": 379, "C23": 139, "C33": 282, "C44": 61.4, "C55": 99.9, "C66": 93.3, "C15": -30.2, "C25": -44.4, "C35": -38.8, "C46": -10.4}}, "structure": {"cell": {"a": 7.351, "b": 9.45, "c": 6.007, "beta": 113.42}, "sites": [["Bi", "2a", 0, -0.0005, 0], ["Ga", "4c", 0.2248, 0.2219, 0.5557], ["Al", "2a", 0, 0.554, 0], ["B", "2b", 0, 0.4998, 0.5], ["B", "2b", 0, 0.9442, 0.5], ["B", "4c", 0.222, 0.2776, 0.0556], ["O", "2b", 0, 0.0896, 0.5], ["O", "2b", 0, 0.3535, 0.5], ["O", "4c", 0.0672, 0.5717, 0.3461], ["O", "4c", 0.0919, 0.8763, 0.3731], ["O", "4c", 0.1719, 0.2013, 0.2169], ["O", "4c", 0.1975, 0.421, 0.0286], ["O", "4c", 0.1999, 0.7031, 0.0842]], "relaxed_in": "r²SCAN", "starting_structure": "a calculated one from the Materials Project"}, "ground_state": {"method": "r²SCAN", "program": "dft", "energy_above_hull_meV_per_atom": 8, "magnetic_order": "none"}, "notes_on_the_results": {"notes": ["The longitudinal e is largest in size along b, at +0.53 C/m². Of that, −0.39 comes from the electrons with the atoms held, and +0.92 from the atoms' shifts, to which the vibration at 93 cm⁻¹ (56% Bi, 22% O and 15% Ga, by kinetic energy) gives +0.67.", "A plate's most nearly longitudinal thickness vibration has a coupling k² of up to 0.7%, with the plate's normal along b. Along it, the static permittivity with the cell held is 11.9, and the stiffness against stretching is 379 GPa. A shear thickness vibration's k² is up to 3.1%, with the normal along (x, y, z) = (−0.26, 0.00, 0.97). Its motion is along (x, y, z) = (0.00, 1.00, 0.00), with an e of 0.50 C/m² in size and a stiffness at zero field of 68.7 GPa. The static permittivity along that normal is 12.8.", "In a film that its substrate holds in the plane, the transverse coefficient e₃₁,f, which is the charge on its faces for a stretch in the plane, is up to 0.79 C/m² in size, with the film's normal along (x, y, z) = (−0.35, 0.49, 0.80). With that normal, e₃₁,f is +0.79 C/m² for a stretch along (x, y, z) = (0.04, 0.86, −0.51), against +0.01 for one across that. Of the +0.79, −0.49 comes from the electrons with the atoms held, and +1.28 from the atoms' shifts. The harvesting figure e₃₁,f²/ε is up to 5.8 GPa, with the normal along (x, y, z) = (−0.40, 0.49, 0.77), where the film's relative permittivity is 12.3.", "In size, the largest longitudinal d is 3.3 pC/N, along b. The largest voltage coefficient g of a plate with electrodes on its faces, which is d over the free crystal's permittivity, both along its normal, is 30.2 mV m/N, along b. The largest shear coefficient of any cut is 7.7 pC/N in size, with the field along (x, y, z) = (−0.24, 0.00, 0.97), and the shear in a plane that contains the field. The hydrostatic coefficient, which is the polarisation that an equal pressure on all sides gives, is 0.1 pC/N in size. For a field along the polar axis, in whichever sense gives the larger result, the least of the three principal strain coefficients is −3.3 pC/N.", "The remaining notes are on the crystal's structure and ground state.", "Without spin–orbit coupling, a wide gap in r²SCAN of an oxide of Bi is typically within about 10% of the measured edge of absorption."]}, "run_times": {"this_property": ["r²SCAN DFPT Γ-point phonons, permittivity and Born charges with their ground state (20 atoms, 45 k-points, further k-points of its own for the field's response): 74 s on 16 vCPUs (Intel Xeon).", "r²SCAN single point with Berry-phase polarisation, 5 runs (20 atoms, 100 k-points): 37 to 41 s each on 4 vCPUs (Intel Xeon), summing to 3.3 min.", "r²SCAN single point with Berry-phase polarisation, 4 runs (20 atoms, 100 k-points): 18 to 20 s each on 16 vCPUs (Intel Xeon), summing to 76 s.", "Together these used 53 vCPU-minutes."]}}